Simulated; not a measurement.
{"formula": "As2SeS2", "space_group": "P2_1/c", "property": "point defect", "of": {"defect": "S on Se's site"}, "method": {"name": "r²SCAN+rVV10 supercell at one k-point, searched from several starting structures in PBEsol, corrected for its size, and set against HSE06's band edges", "program": "VASP 6.6.1, with our DFT code for the band edges and the permittivity, and pydefect 0.10.1 for the correction", "known_error": "This sort of defect wasn't checked systematically, but donors' levels deeper than 0.1 eV were 0.4 eV from measured ones on average, and anion vacancies' 0.6 eV; formation energies were 0.5 eV off for Schottky and Frenkel pairs, nearly all in halides, and a like calculation of neutral oxygen vacancies was 0.8 eV off."}, "notes": ["Charges from +2 to −2 were calculated, in a supercell of 60 atoms whose images lie 9.5 Å apart. There, at one mean-value k-point, away from Γ, VASP relaxed 17 defect structures with PBEsol, and then, with r²SCAN+rVV10, the best at each charge that the defect held. A relaxation stops, often at its first step in the second functional, once it is predicted to gain under 4 meV more in the first or 8 meV in the second, and that gain is counted. One that runs out of steps may have up to 50 meV left. The size correction (after Kumagai and Oba) uses a static permittivity of 7.8 to 15.4 by axis.", "An electron that might trap itself beside it wasn't sought. Only the nearest neighbours are listed, so longer bonds may be left out.", "The remaining notes are on the crystal's structure and ground state.", "The gap in r²SCAN+rVV10 is typically 20 to 30% too narrow, by our tests."], "caution": "Some of these results are doubtful; see the notes after them.", "values": {"host_band_gap_eV": 1.79, "stable_charges": [0], "transition_levels": [], "formation_energy_with_fermi_level_at_valence_band_top_eV": {"+2": 0.39, "0": 0.05}, "formation_energy_with_fermi_level_in_mid_gap_eV": 0.05, "growth_for_these_energies": {"favours_the_defect": "most", "chemical_potentials_from_elements_at_0_K_eV": {"S": -0.05, "Se": 0.0}, "in_equilibrium_with": ["the phases into which the crystal would decompose, in its place", "solid As₂S₃ from the Materials Project", "solid As₂Se₂S from our own calculations"]}}, "structure": {"cell": {"a": 4.483, "b": 9.458, "c": 11.921, "beta": 107.48}, "sites": [["As", "4e", 0.053, 0.1288, 0.2785], ["As", "4e", 0.2881, 0.673, 0.9833], ["Se", "4e", 0.1802, 0.0825, 0.6633], ["S", "4e", 0.0602, 0.7044, 0.5987], ["S", "4e", 0.3688, 0.6313, 0.3831]], "relaxed_in": "r²SCAN+rVV10", "starting_structure": "a calculated one from the Alexandria database"}, "ground_state": {"method": "r²SCAN+rVV10", "program": "our DFT code", "energy_above_hull_meV_per_atom": 20, "magnetic_order": "none"}, "notes_on_the_results": {"notes": ["Aligned by the mean electrostatic potential, HSE06's valence-band top lies 0.31 eV below r²SCAN+rVV10's, and its conduction-band bottom 0.25 eV above r²SCAN+rVV10's, whose gap is 1.23 eV with the supercell's settings. Unless it is said below, a deep level stays put while those edges move, so its depth changes by that edge's shift.", "The defect is neutral at every Fermi level, with no level in the gap. No positive state was found to be stable in the gap (though the crossing (+2/0) lies only 0.17 eV inside the valence band).", "At a charge of 0, it has 2 As at 2.30 Å, where Se had 2 As at 2.45 Å.", "At a charge of +2 it or the atoms near it can rearrange, but the best such structure that was found misses being stable by 0.35 eV where it comes nearest: it has 2 As at 2.26 to 2.32 Å, where Se had 2 As at 2.45 Å, and lies 0.3 Å off the site, and one S atom has moved 1.1 Å off its site, and two S have formed a bond of 2.08 Å.", "These energies put the crystal 12 meV per atom above its competing phases of other formulas, which is within the functional's error, so it is taken as level with them, which narrows the chemical potentials' range or fixes them.", "With the Fermi level at the valence-band top, the formation energy is 1.28 eV at a charge of +1. By these runs that charge is never stable, and in a larger cell the defect may not keep it.", "The remaining notes are on the crystal's structure and ground state.", "The crystal lies 20 meV per atom above another structure of this formula, one from our own calculations in space group P2_1/c too but with its atoms arranged differently."]}, "run_times": {"this_property": ["Our DFT code, r²SCAN single point, 2 runs (20 atoms): 12 s (20 k-points) and 32 s (84 k-points) on 4 vCPUs (Intel Xeon 6975P-C).", "Our DFT code, r²SCAN single point with band energies, 2 runs (20 atoms, 20 k-points): 24 s (bands at 19 k-points) and 32 s (bands at 63 k-points) on 4 vCPUs.", "Our DFT code, r²SCAN single point with band energies (20 atoms, 48 k-points, bands at 4 k-points): 7 s on 16 vCPUs (AMD EPYC).", "Our DFT code, HSE06 single point with band energies (20 atoms, 45 k-points, bands at 2 k-points): 4.6 min on 32 vCPUs (AMD EPYC).", "Our DFT code, r²SCAN DFPT Γ-point phonons, permittivity and Born charges with their ground state (20 atoms, 48 k-points, further k-points of its own for the field's response): 8 s on one H100 GPU.", "pydefect, finite-size charge corrections, 15 runs: 2 to 3 s each on 4 vCPUs, summing to 32 s.", "Its runs, timed or not, include those on the perfect crystal, and any on an element, but not those behind its hull of competing phases."]}}